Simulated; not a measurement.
{"property": "formation energy and charge levels of a defect in a 2D semiconductor or insulator", "host": "monolayer ZrSe₂ (1T)", "formula": "ZrSe2", "defect": "a vacancy on a site of Zr beside a vacancy on a site of Se", "symbol": "v_Zr–v_Se", "series": ["Atoms on a site of Zr, beside a vacancy on a site of Se, in monolayer ZrSe₂, with what is put in changing", "Monolayers with a vacancy on the site of a cation beside a vacancy on the site of an anion, with the host changing"], "method": "Plane-wave PAW DFT in our DFT code, on a free-standing monolayer that repeats only in its plane, with no symmetry and no vibrations. r²SCAN+rVV10 made 79 rough relaxations in a cell of 36 sites at one k-point, from different sites, remade bonds, random moves and net spins, and from the lowest neutral shapes among 120 relaxations in a learned potential. The search had no starts from the learned potential PET-MAD. In 3,051 other cases its starts gave a neutral form over 0.1 eV (4% of a typical gap) below the other first starts' in 1.0%, and such a form of another defect in 2.4%. That test covered only neutral states. r²SCAN+rVV10 relaxed the lowest few at each charge in the main cell of 108 sites at Γ, and HSE06, which has no dispersion here, relaxed the lowest few of those, and each charge's shape at the next. r²SCAN+rVV10 also tried HSE06's lowest. rev-vdW-DF2 relaxed only r²SCAN+rVV10's lowest, or failing that HSE06's. Each of these three functionals has its own lattice, which is held. Forces were brought under 0.025 eV/Å. The charges from −2 to +2 were tried. The screened hybrid is a single point on HSE06's structure. It is r²SCAN with a share of exact exchange that follows the sheet's calculated screening, from 7% at short range to 100% at long range. Spin–orbit coupling is only in the values that name it, which are single points with any moment along the normal. Each listed charge's lowest state in the main cell was tested by our DFT code's search for lower electronic states. A charged cell is corrected to a lone defect by our own form of the dielectric-slab correction (after Komsa and others, Phys. Rev. X 4, 031044), with r²SCAN+rVV10's static polarisabilities and the far atoms' potentials.", "lab_check_and_known_error": "This kind missed its lab check for levels, sites and ionisation energies, and passed it for the type of doping. The levels were measured by tunnelling in Mo and W dichalcogenides on substrates, while these sheets are free, and are themselves uncertain by 0.1 to 0.35 eV. With spin–orbit shifts added, HSE06's one-electron levels missed 21 measured depths by 0.30 eV on average (14% of the gap, against a mark of 10%), mostly by being shallower, and ordered 87% of clearly different pairs rightly. Its charge transition levels missed 12 by 0.29 eV (15%), the screened hybrid's by 0.27 (14%), and both ordered only 55% rightly. HSE06 had the measured type of doping in 24 of 26 cases, and the site, shape or spin in 10 of 14, some of them measured on thicker crystals, and two hosts' ionisation energies missed by 3% on average. Before doubtful measurements were set aside those were 25 of 29, 10 of 15 and, for three hosts, 6%. No formation energy was checked against a measurement. In r²SCAN+rVV10, and mostly in Mo and W dichalcogenides, a cell about twice as large moved formation energies and levels by 0.02 eV on average (under 1% of the mean energy or gap), though a shallow carrier's can move by 0.2. In that functional VASP repeated 49 formation energies to 0.02 eV on average (0.7% of their mean size), and 99 levels to under 0.01 eV (0.3% of the gap). In 59 cases from across this kind, a search with three times the starts found an HSE06 state that was over 0.1 eV lower (4% of a typical gap) at 10 of 195 charges, by up to 0.85 eV, though at none in a Mo or W dichalcogenide.", "definitions": "A defect counts as named while its guests stay near their sites and no other atom leaves its own by most of a bond. Other defects of the same atoms, such as swaps, weren't searched in full. Charge transition levels are thermodynamic, between the lowest shapes and spins found at each charge, and include the weakly screened energy of charging a sheet in vacuum. Of the band gaps, only the screened hybrid's and G₀W₀'s have that energy too, so a level just beyond another method's edge (a negative depth) can be inside a free sheet's gap. The screened hybrid's depths can be a few tenths of an eV too large, as its gap is mostly wider than G₀W₀'s and lacks spin–orbit coupling. A substrate or a dielectric would narrow the gap, and make donors and acceptors shallower. A carrier spreads over the cell if its mean weight on the outer half of the atoms is over 60% of that on all. A charge that is only such a carrier isn't counted, and a method that doesn't hold a charge has no value for its levels. A defect that is positive at mid-gap acts as a donor, and one that is negative as an acceptor, while a neutral one may still be a deep trap. There two charges are given where a level lies within 0.1 eV, and a neutral defect's spread carrier counts as given up. The screening length is 2π times the in-plane polarisability. One-electron levels are Kohn–Sham eigenvalues above that method's valence band, aligned by the far atoms with no charge correction. They're among the ten bands on either side of the last filled one, less those that spread over the cell. Without spin or spin–orbit coupling each holds two electrons. HSE06's solid reservoirs have r²SCAN+rVV10's cells, which are scaled to its own minimum unless they hold layers, chains or molecules. In a limit that is rich in one of the host's elements, the monolayer sets the other's, and no further compound is considered. A method in which the monolayer is unstable against its elements has no such limits. Heights count from the bent sheet, and nearest atoms are in Å from the defect's middle, with z along the normal. Moments are Hirshfeld's. A small v is a vacancy.", "notes": ["v_Zr–v_Se(+2) bends or strains the whole cell, so its energy depends on the cell's size."], "host_values": {"lattice_constants_Å": {"HSE06": [3.792], "r²SCAN+rVV10": [3.793], "rev-vdW-DF2": [3.777]}, "bonds_in_HSE06_Å": {"Zr–Se": [2.69]}, "band_gap_eV": {"HSE06": 1.21, "screened hybrid": 1.82, "r²SCAN+rVV10": 0.84, "rev-vdW-DF2": 0.46, "r²SCAN+rVV10 with spin–orbit coupling": 0.69, "G₀W₀ from r²SCAN, on HSE06's structure": 1.74}, "valence_band_from_the_vacuum_eV": {"HSE06": -6.18, "screened hybrid": -6.5, "r²SCAN+rVV10": -5.99, "rev-vdW-DF2": -5.76, "r²SCAN+rVV10 with spin–orbit coupling": -5.83}, "static_screening_length_in_r²SCAN+rVV10_Å": 169.1, "carriers_trapped_by_the_perfect_sheet": {"about": "In the same cells and methods, the sheet with no defect was searched for a pair of holes or of electrons that traps itself, from joined atoms and broken bonds, and in HSE06 for a single carrier, from a few distortions. A positive depth means that they are lower trapped than in the band, and a negative one that the state is metastable. No barrier to trapping was calculated, and none of this was checked against a measurement.", "states": [{"carriers": "two holes", "structure_in_HSE06": "Of the host's atoms, these have drawn together: Se–Se from 3.79 to 2.39 Å. Of the host's atoms, these have drawn apart: Se–Zr from 2.69 to 3.69 Å (×2). The sheet bends by 0.3 Å across the cell.", "transition": "(+2/0)", "above_the_valence_band_eV": {"HSE06": -0.48, "screened hybrid": -0.25, "r²SCAN+rVV10": -0.73}}]}, "formation_energy_eV_per_formula_unit": {"HSE06": -4.71, "r²SCAN+rVV10": -4.49, "rev-vdW-DF2": -3.9}}, "formation_energy_when_neutral_eV": {"caution": "Some of these results are doubtful; see the notes after them.", "from hcp Zr and solid Se (P3_121)": {"HSE06": 7.15, "r²SCAN+rVV10": 7.31, "rev-vdW-DF2": 6.43}, "Zr-rich": {"HSE06": 4.8, "r²SCAN+rVV10": 5.06, "rev-vdW-DF2": 4.48}, "Se-rich": {"HSE06": 2.45, "r²SCAN+rVV10": 2.82, "rev-vdW-DF2": 2.54}, "notes_on_the_results": {"caution": ["The defect overlaps its images, so this value depends on the cell's size. In r²SCAN+rVV10 it moves by +0.20 eV from Γ to the zone's boundary. The defect bends or strains the whole cell, so its energies depend on the cell's size, and a substrate would change them."]}}, "energy_to_part_it_into_its_two_neutral_defects_eV": {"HSE06": 2.22, "r²SCAN+rVV10": 2.1, "rev-vdW-DF2": 1.61}, "charge_with_the_Fermi_level_at_mid_gap": {"HSE06": "0", "screened hybrid": "0", "r²SCAN+rVV10": "0", "rev-vdW-DF2": "0"}, "charges_stable_within_the_gap": {"HSE06": [2, 0, -2], "screened hybrid": [2, 0, -2]}, "charge_transition_levels": [{"transition": "(+2/+1)", "from_the_vacuum_eV": {"HSE06": -5.66, "screened hybrid": -5.8}, "above_the_valence_band_eV": {"HSE06": 0.52, "screened hybrid": 0.69}, "below_the_conduction_band_eV": {"HSE06": 0.69, "screened hybrid": 1.13}, "notes_on_the_results": {"caution": ["In HSE06 the charge +1 is never the lowest (negative U)."]}}, {"transition": "(+1/0)", "from_the_vacuum_eV": {"HSE06": -6.27, "screened hybrid": -6.31}, "above_the_valence_band_eV": {"HSE06": -0.09, "screened hybrid": 0.18}, "below_the_conduction_band_eV": {"HSE06": 1.29, "screened hybrid": 1.64}, "notes_on_the_results": {"caution": ["In HSE06 the charge +1 is never the lowest (negative U)."]}}, {"transition": "(0/-1)", "caution": "Some of these results are doubtful; see the notes after them.", "from_the_vacuum_eV": {"HSE06": -4.88, "screened hybrid": -5.02, "r²SCAN+rVV10": -5.05, "rev-vdW-DF2": -5.09, "r²SCAN+rVV10 with spin–orbit coupling": -5.05}, "above_the_valence_band_eV": {"HSE06": 1.3, "screened hybrid": 1.47, "r²SCAN+rVV10": 0.94, "rev-vdW-DF2": 0.67, "r²SCAN+rVV10 with spin–orbit coupling": 0.78}, "below_the_conduction_band_eV": {"HSE06": -0.09, "screened hybrid": 0.35, "r²SCAN+rVV10": -0.1, "rev-vdW-DF2": -0.21, "r²SCAN+rVV10 with spin–orbit coupling": -0.09}, "notes_on_the_results": {"caution": ["In rev-vdW-DF2 a carrier spreads over the cell, unlike in HSE06. In HSE06 the charge -1 is never the lowest (negative U)."]}}, {"transition": "(-1/-2)", "caution": "Some of these results are doubtful; see the notes after them.", "from_the_vacuum_eV": {"HSE06": -5.45, "screened hybrid": -5.5, "r²SCAN+rVV10": -5.46, "rev-vdW-DF2": -5.4, "r²SCAN+rVV10 with spin–orbit coupling": -5.45}, "above_the_valence_band_eV": {"HSE06": 0.73, "screened hybrid": 1.0, "r²SCAN+rVV10": 0.53, "rev-vdW-DF2": 0.36, "r²SCAN+rVV10 with spin–orbit coupling": 0.38}, "below_the_conduction_band_eV": {"HSE06": 0.47, "screened hybrid": 0.83, "r²SCAN+rVV10": 0.31, "rev-vdW-DF2": 0.09, "r²SCAN+rVV10 with spin–orbit coupling": 0.31}, "notes_on_the_results": {"caution": ["In rev-vdW-DF2 a carrier spreads over the cell, unlike in HSE06. In HSE06 the charge -1 is never the lowest (negative U)."]}}, {"transition": "(+2/0)", "from_the_vacuum_eV": {"HSE06": -5.96, "screened hybrid": -6.06, "r²SCAN+rVV10": -6.04, "rev-vdW-DF2": -5.98, "r²SCAN+rVV10 with spin–orbit coupling": -6.03}, "above_the_valence_band_eV": {"HSE06": 0.22, "screened hybrid": 0.44, "r²SCAN+rVV10": -0.05, "rev-vdW-DF2": -0.22, "r²SCAN+rVV10 with spin–orbit coupling": -0.2}, "below_the_conduction_band_eV": {"HSE06": 0.99, "screened hybrid": 1.38, "r²SCAN+rVV10": 0.89, "rev-vdW-DF2": 0.68, "r²SCAN+rVV10 with spin–orbit coupling": 0.89}}, {"transition": "(0/-2)", "from_the_vacuum_eV": {"HSE06": -5.16, "screened hybrid": -5.26, "r²SCAN+rVV10": -5.26, "rev-vdW-DF2": -5.25, "r²SCAN+rVV10 with spin–orbit coupling": -5.25}, "above_the_valence_band_eV": {"HSE06": 1.02, "screened hybrid": 1.24, "r²SCAN+rVV10": 0.73, "rev-vdW-DF2": 0.52, "r²SCAN+rVV10 with spin–orbit coupling": 0.58}, "below_the_conduction_band_eV": {"HSE06": 0.19, "screened hybrid": 0.59, "r²SCAN+rVV10": 0.11, "rev-vdW-DF2": -0.06, "r²SCAN+rVV10 with spin–orbit coupling": 0.11}}], "agreement_of_the_methods": "HSE06, r²SCAN+rVV10 and rev-vdW-DF2 agree on the sign of the formation energy from the elements, and span 0.88 eV, or 12% of the largest. HSE06, screened hybrid, r²SCAN+rVV10 and rev-vdW-DF2 agree on its charge at mid-gap. From the vacuum, the 2 functionals' (+2/+1) levels span 0.14 eV, or 12% of HSE06's gap. From the vacuum, the 2 functionals' (+1/0) levels span 0.04 eV, or 3% of HSE06's gap. From the vacuum, the 4 functionals' (0/-1) levels span 0.21 eV, or 17% of HSE06's gap. From the vacuum, the 4 functionals' (-1/-2) levels span 0.10 eV, or 8% of HSE06's gap. From the vacuum, the 4 functionals' (+2/0) levels span 0.10 eV, or 8% of HSE06's gap. From the vacuum, the 4 functionals' (0/-2) levels span 0.10 eV, or 8% of HSE06's gap.", "states": [{"charge": 2, "method": "HSE06", "net_spin_μB": 0, "structure": "One Se lies 1.40 Å inwards and 0.55 Å sideways from a site of Se, with 1 Se at 2.39 Å and 2 Zr at 2.75 and 2.78 Å. A site of Zr is empty, and around it Se–Se is 2.39, 3.52, 3.69, 3.72 and 3.81 Å, against 3.79 and 3.82 Å in the perfect sheet. A site of Se is empty, and around it Zr–Zr is 4.51 Å, against 3.79 Å in the perfect sheet. Of the host's atoms, these have drawn together: Se–Se from 3.82 to 2.39 Å. The sheet bends by 0.6 Å across the cell.", "Bader_charges_e": ["Se -0.57"], "one_electron_levels_in_the_gap_eV": {"HSE06": [], "r²SCAN+rVV10 with spin–orbit coupling": []}, "charge_correction_eV": 1.62, "nearest_atoms": ["Se 0.58 -0.19 -0.19", "Se -2.34 -2.03 0.58", "Se -1.05 -2.89 -1.24", "Se 1.01 -1.73 1.59", "Zr 1.40 2.40 0.27", "Zr 3.21 -1.00 0.24", "Zr -2.99 2.26 -0.76", "Se -2.94 0.24 -2.31", "Se -0.54 3.08 -1.42", "Se 3.14 1.23 1.86", "Se -2.79 4.18 1.24", "Se 2.90 -3.07 -1.40", "Se -4.46 1.01 0.99", "Zr 1.02 -4.29 0.14", "Se 1.05 4.47 1.72", "Se 4.89 0.16 -1.38", "Se 3.09 3.32 -1.35", "Zr -4.59 -1.00 -0.83", "Zr -2.89 -4.52 -0.20"], "next_states_found": [{"higher_by_eV": {"HSE06": 0.1}, "net_spin_μB": 0, "structure": "One Se lies 0.25 Å along the normal and 0.96 Å sideways from a site of Zr, with 2 Se at 2.35 and 2.41 Å and 2 Zr at 3.00 and 3.40 Å. From it, that site's other neighbours are 2 Se at 3.29 and 3.59 Å. A site of Se is empty, and around it Zr–Zr is 4.40 Å, against 3.79 Å in the perfect sheet. A site of Se is empty, and around it Zr–Zr is 4.36 Å, against 3.79 Å in the perfect sheet. The sheet bends by 0.4 Å across the cell."}]}, {"charge": 1, "method": "HSE06", "net_spin_μB": 1, "structure": "A site of Zr is empty, and around it Se–Se is 2.38, 3.46, 3.54, 3.70, 3.75, 3.80 and 3.94 (×2) Å, against 3.79 and 3.82 Å in the perfect sheet. A site of Se is empty, and around it Zr–Zr is 4.37 Å, against 3.79 Å in the perfect sheet. The two sites are 2.68 Å apart. Of the host's atoms, these have drawn together: Se–Se from 3.82 to 2.38 Å. The sheet bends by 0.4 Å across the cell.", "largest_moments_μB": ["Se 0.65", "Se 0.07", "Se 0.06", "Se 0.05"], "one_electron_levels_in_the_gap_eV": {"HSE06": ["0.61: down, empty, 85% on Se, 15% on Zr"]}, "charge_correction_eV": 0.4, "nearest_atoms": ["Se -0.14 -2.79 -0.92", "Se -1.48 -2.06 0.90", "Se 1.83 -0.02 -1.54", "Se 2.18 -2.21 1.70", "Se -2.06 0.11 -2.16", "Zr 2.19 2.29 -0.49", "Zr -2.17 2.26 -0.79", "Se -1.90 4.16 1.17", "Se -3.61 1.06 1.08", "Se 1.87 4.26 1.31", "Se 3.73 1.20 1.38", "Zr 3.73 -1.01 -0.16", "Zr -3.72 -1.02 -0.61", "Zr 1.93 -4.39 0.17", "Zr -2.00 -4.55 -0.03", "Se 0.08 3.25 -1.83"], "next_states_found": [{"higher_by_eV": {"HSE06": 0.28}, "net_spin_μB": 1, "structure": "One Se lies 1.40 Å inwards and 0.55 Å sideways from a site of Se, with 1 Se at 2.39 Å and 2 Zr at 2.75 and 2.79 Å. A site of Zr is empty, and around it Se–Se is 2.40, 3.52, 3.68, 3.71 and 3.80 Å, against 3.79 and 3.82 Å in the perfect sheet. A site of Se is empty, and around it Zr–Zr is 4.51 Å, against 3.79 Å in the perfect sheet. Of the host's atoms, these have drawn together: Se–Se from 3.82 to 2.40 Å. The sheet bends by 0.5 Å across the cell."}]}, {"charge": 0, "method": "HSE06", "net_spin_μB": 0, "structure": "A site of Zr is empty, and around it Se–Se is 2.38, 3.56, 3.71, 3.73, 3.80, 3.84, 3.97 and 4.05 Å, against 3.79 and 3.82 Å in the perfect sheet. A site of Se is empty, and around it Zr–Zr is 4.37 Å, against 3.79 Å in the perfect sheet. The two sites are 2.68 Å apart. Of the host's atoms, these have drawn together: Se–Se from 3.82 to 2.38 Å. The sheet bends by 0.5 Å across the cell.", "one_electron_levels_in_the_gap_eV": {"HSE06": [], "r²SCAN+rVV10 with spin–orbit coupling": []}, "nearest_atoms": ["Se -1.41 -2.02 0.67", "Se -0.12 -2.95 -1.10", "Se 1.88 -0.02 -1.41", "Se 2.08 -2.20 1.90", "Zr 2.18 2.26 -0.40", "Se -2.08 0.13 -2.30", "Zr -2.16 2.25 -0.88", "Se -1.92 4.13 1.11", "Se -3.59 1.03 0.97", "Zr 3.64 -1.05 0.18", "Se 1.85 4.29 1.35", "Zr 1.90 -4.25 0.45", "Se 3.72 1.28 1.54", "Zr -3.72 -1.04 -0.75", "Zr -1.99 -4.54 -0.04", "Se 0.12 3.25 -1.83"], "next_states_found": [{"higher_by_eV": {"HSE06": 0.1}, "net_spin_μB": 0, "structure": "One Se lies 1.17 Å inwards and 0.63 Å sideways from a site of Se, with 1 Se at 2.38 Å and 2 Zr at 2.79 Å. A site of Zr is empty, and around it Se–Se is 3.79, 3.90, 3.96 (×2) and 4.08 Å, against 3.79 and 3.82 Å in the perfect sheet. A site of Se is empty, and around it Zr–Zr is 4.41 Å, against 3.79 Å in the perfect sheet. The sheet bends by 0.2 Å across the cell."}, {"higher_by_eV": {"HSE06": 1.01}, "net_spin_μB": 2, "structure": "A site of Zr is empty, and around it Se–Se is 3.34, 3.43, 3.62, 3.68, 3.80, 3.83, 3.85 and 3.89 Å, against 3.79 and 3.82 Å in the perfect sheet. A site of Se is empty, and around it Zr–Zr is 4.36 Å, against 3.79 Å in the perfect sheet. The two sites are 2.68 Å apart. The sheet bends by 0.3 Å across the cell."}]}, {"charge": -1, "method": "HSE06", "net_spin_μB": 1, "structure": "A site of Zr is empty, and around it Se–Se is 3.40, 3.77, 3.83, 3.86, 3.88 (×2), 3.90 and 4.00 Å, against 3.79 and 3.82 Å in the perfect sheet. A site of Se is empty, and around it Zr–Zr is 4.36 Å, against 3.79 Å in the perfect sheet. The two sites are 2.68 Å apart. The sheet bends by 0.4 Å across the cell.", "largest_moments_μB": ["Se 0.52", "Se 0.36"], "one_electron_levels_in_the_gap_eV": {"HSE06": ["0.89: down, empty, 81% on Se, 19% on Zr"], "r²SCAN+rVV10 with spin–orbit coupling": ["0.21: empty"]}, "charge_correction_eV": 0.42, "nearest_atoms": ["Se -1.79 -2.06 1.17", "Se 1.86 -0.03 -1.51", "Se 0.03 -3.32 -1.41", "Se 2.02 -2.20 1.73", "Se -1.99 0.08 -1.99", "Zr 2.17 2.24 -0.46", "Zr -2.18 2.26 -0.71", "Zr 3.64 -1.07 0.05", "Se -1.92 4.19 1.22", "Se 1.87 4.25 1.34", "Zr -3.67 -1.06 -0.42", "Se -3.68 1.14 1.16", "Zr 1.88 -4.27 0.29", "Se 3.72 1.24 1.45", "Zr -1.88 -4.34 0.01", "Se 0.06 3.25 -1.79"], "next_states_found": [{"higher_by_eV": {"HSE06": 0.04}, "net_spin_μB": 1, "structure": "A site of Zr is empty, and around it Se–Se is 3.27, 3.67, 3.73, 3.93 (×3), 3.95 and 4.04 Å, against 3.79 and 3.82 Å in the perfect sheet. A site of Se is empty, and around it Zr–Zr is 4.35 Å, against 3.79 Å in the perfect sheet. The two sites are 2.68 Å apart. The sheet bends by 0.1 Å across the cell."}]}, {"charge": -2, "method": "HSE06", "net_spin_μB": 0, "structure": "A site of Zr is empty, and around it Se–Se is 3.86, 3.92 (×2), 3.95 (×2), 3.98 (×2) and 4.01 Å, against 3.79 and 3.82 Å in the perfect sheet. A site of Se is empty, and around it Zr–Zr is 4.34 Å, against 3.79 Å in the perfect sheet. The two sites are 2.68 Å apart. The sheet bends by 0.2 Å across the cell.", "one_electron_levels_in_the_gap_eV": {"HSE06": [], "r²SCAN+rVV10 with spin–orbit coupling": []}, "charge_correction_eV": 1.71, "nearest_atoms": ["Se 2.01 -2.21 1.53", "Se -2.01 -2.22 1.53", "Se -1.93 0.02 -1.69", "Se 1.93 0.02 -1.70", "Se 0.00 -3.46 -1.64", "Zr -2.17 2.24 -0.53", "Zr 2.17 2.23 -0.54", "Zr -3.62 -1.09 -0.07", "Zr 3.63 -1.09 -0.07", "Zr 1.82 -4.25 -0.03", "Zr -1.81 -4.25 -0.03", "Se -1.90 4.22 1.34", "Se 1.90 4.22 1.34", "Se 3.72 1.21 1.36", "Se -3.72 1.21 1.36", "Se 0.00 3.26 -1.74"]}], "lowest_neutral_shapes_of_the_search": [{"method": "r²SCAN+rVV10, roughly, in the small cell", "above_the_lowest_eV": 0.0, "net_spin_μB": 0, "structure": "A site of Zr is empty, and around it Se–Se is 2.40, 3.47, 3.68, 3.70, 3.76, 3.80 and 3.95 (×2) Å, against 3.79 and 3.82 Å in the perfect sheet. A site of Se is empty, and around it Zr–Zr is 4.31 Å, against 3.79 Å in the perfect sheet. The two sites are 2.69 Å apart. Of the host's atoms, these have drawn together: Se–Se from 3.82 to 2.40 Å. The sheet bends by 0.3 Å across the cell."}, {"method": "r²SCAN+rVV10, roughly, in the small cell", "above_the_lowest_eV": 0.09, "net_spin_μB": 0, "structure": "One Se lies 1.31 Å inwards and 0.72 Å sideways from a site of Se, with 1 Se at 2.39 Å and 2 Zr at 2.81 Å. A site of Zr is empty, and around it Se–Se is 3.75, 3.92 (×2), 3.95 and 4.01 Å, against 3.79 and 3.82 Å in the perfect sheet. A site of Se is empty, and around it Zr–Zr is 4.36 Å, against 3.79 Å in the perfect sheet."}, {"method": "r²SCAN+rVV10, roughly, in the small cell", "above_the_lowest_eV": 0.96, "net_spin_μB": 0, "structure": "A site of Zr is empty, and around it Se–Se is 2.41, 3.72, 3.74, 3.86, 3.89, 4.04, 4.06 and 4.12 Å, against 3.79 and 3.82 Å in the perfect sheet. A site of Se is empty, and around it Zr–Zr is 4.33 Å, against 3.79 Å in the perfect sheet. The two sites are 2.69 Å apart. Of the host's atoms, these have drawn together: Se–Se from 3.79 to 2.41 Å. Of the host's atoms, these have drawn apart: Se–Zr from 2.69 to 3.72 Å."}], "run_times": ["r²SCAN+rVV10 single point in our DFT code (36 atoms): 15 s on 4 vCPUs (AMD EPYC).", "r²SCAN+rVV10 rough relaxations of the search, up to eight in turn, in our DFT code, 16 runs (34 atoms): 83 to 959 s each on 4 vCPUs (AMD EPYC 9755).", "relaxations with a learned potential, and not DFT (34 atoms): 3 s on one shared H100.", "r²SCAN+rVV10 single point in our DFT code, 6 runs (106 to 108 atoms): 42 to 178 s each on 16 vCPUs (AMD EPYC, AMD EPYC 9755).", "r²SCAN+rVV10 relaxation in our DFT code, 13 runs (106 atoms): 152 to 806 s each on 16 vCPUs (AMD EPYC 9755, Intel Xeon 6975P-C).", "HSE06 single point in our DFT code (108 atoms): 16 s on one H200.", "HSE06 relaxation in our DFT code, 13 runs (106 atoms): 13 to 37 s each on one H100.", "HSE06 search for a lower electronic state in our DFT code, 5 runs (106 atoms): 36 to 51 s each on one H100.", "r²SCAN+rVV10 search for a lower electronic state in our DFT code, 6 runs (106 atoms): 438 to 518 s each on 16 vCPUs (AMD EPYC 9755).", "screened hybrid single point in our DFT code (108 atoms): 32 s on one H200.", "screened hybrid single point with a search for a lower electronic state in our DFT code, 5 runs (106 atoms): 49 to 122 s each on one H100.", "rev-vdW-DF2 single point in our DFT code (108 atoms): 57 s on 16 vCPUs (AMD EPYC).", "rev-vdW-DF2 relaxation with a search for a lower electronic state in our DFT code, 5 runs (106 atoms): 99 to 673 s each on 16 vCPUs (AMD EPYC 9755).", "r²SCAN+rVV10 spin–orbit single point in our DFT code (108 atoms): 15 s on one H200.", "r²SCAN+rVV10 spin–orbit single point with a search for a lower electronic state in our DFT code, 4 runs (106 atoms): 22 to 38 s each on one H100."]}